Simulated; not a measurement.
{"formula": "C6H6NBr", "space_group": "P2_1/m", "property": "Bader charges", "method": {"name": "r²SCAN+rVV10, with Bader's analysis of the density", "program": "our DFT code", "known_error": "In our tests on over 100 crystals, our DFT code's and VASP's mean charges of an element differed by 0.01 e in the median, and by about 0.3 e at most, in perchlorates, where our DFT code's match a calculation with all the electrons."}, "notes": ["Sites are numbered by element in the order of the structure's list, and are given only where an element's atoms differ by 0.05 e or more.", "A Bader charge is not an oxidation state: in a salt it's usually smaller, and in an alloy it also counts how the atoms share the space.", "Our own script averages the atoms' charges, and gives any maximum of the density on a bond between two like atoms of a non-metal or metalloid to those atoms.", "The remaining notes are on the crystal's structure and ground state.", "In a crystal of molecules, the gap in r²SCAN+rVV10 was typically 35 to 45% narrower than by G₀W₀ in our tests."], "values": {"mean_charges_e": {"C": 0.18, "H": 0.06, "N": -1.32, "Br": -0.12}, "charges_of_unlike_sites_e": {"C1": 0.54, "C2": 0.58, "C3": -0.02, "C4": -0.06, "C5": 0.01, "C6": 0.01, "H1": 0.06, "H2": 0.13, "H3": 0.09, "H4": 0.02, "H5": 0.04}, "mean_basin_volumes_Å3": {"C": 10.0, "H": 6.7, "N": 14.6, "Br": 37.1}}, "structure": {"cell": {"a": 6.083, "b": 6.405, "c": 7.804, "beta": 92.92}, "sites": [["C", "2e", 0.0262, 0.25, 0.4655], ["C", "2e", 0.0443, 0.25, 0.7559], ["C", "2e", 0.6688, 0.25, 0.2883], ["C", "2e", 0.6932, 0.25, 0.612], ["C", "2e", 0.7975, 0.25, 0.4566], ["C", "2e", 0.8171, 0.25, 0.7661], ["H", "2e", 0.1168, 0.25, 0.3489], ["H", "2e", 0.5142, 0.25, 0.6126], ["H", "2e", 0.7403, 0.25, 0.888], ["H", "2e", 0.7779, 0.25, 0.1817], ["H", "4f", 0.4366, 0.6118, 0.7237], ["N", "2e", 0.1482, 0.25, 0.6133], ["Br", "2e", 0.2255, 0.25, 0.9655]], "relaxed_in": "r²SCAN+rVV10", "starting_structure": "a measured one from the Crystallography Open Database"}, "ground_state": {"method": "r²SCAN+rVV10", "program": "our DFT code", "energy_above_hull_meV_per_atom": 280, "magnetic_order": "none"}, "notes_on_the_results": {"notes": ["The remaining notes are on the crystal's structure and ground state.", "Its volume ends 5% smaller than in the measured structure from which it began. The calculation leaves out thermal and zero-point expansion."]}, "run_times": {"this_property": ["Our DFT code, r²SCAN+rVV10 single point with Bader charges (28 atoms, 120 k-points): 12 s on 16 vCPUs (AMD EPYC)."]}}